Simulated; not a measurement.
{"formula": "Cu2IrIn", "space_group": "P4/mmm", "property": "relaxed structure and formation energy", "method": {"name": "r²SCAN", "program": "dft", "known_error": "On alloys and other crystals with few anions or none in our tests, it missed measured formation enthalpies by 0.05 eV per atom and volumes by 1.5% on average. Its competing phases and elements may have used any of our builds. Put on one zero, their energies agreed within 0.13 meV per atom in nine of ten, but about one magnetic run in fifty ended in another state."}, "notes": ["A learned potential took the relaxation's first steps, and DFT finished it. No distortion of lower symmetry was looked for, except any that an order of spins or orbitals brings, so the crystal may be unstable against one.", "The values with spin–orbit coupling rest on a further run, with no atom moved. All the others leave it out.", "The hull is built from a list of measured and predicted phases of these elements, in the same method. Most of those were relaxed by a learned potential and then loosely by DFT, which in a few left the potential's cell as it was.", "In our tests the cohesive energies of 22 transition metals missed by 0.4 eV per atom on average, and a compound carries its elements' errors in proportion.", "The states at the Fermi level are averaged over about 0.1 eV.", "The formation energy is relative to fcc Cu, fcc Ir and tetragonal In.", "Our list of phases has no other structure of this formula, so none was compared."], "structure": {"cell": {"a": 3.846, "c": 3.864}, "sites": [["Cu", "2e", 0, 0.5, 0.5], ["Ir", "1a", 0, 0, 0], ["In", "1c", 0.5, 0.5, 0]], "relaxed_in": "r²SCAN", "before_relaxation": {"source": "a calculated one from the Alexandria database", "space_group": "P4/mmm", "cell": {"a": 3.877, "c": 3.934}, "sites": [["Cu", "2e", 0, 0.5, 0.5], ["Ir", "1a", 0, 0, 0], ["In", "1c", 0.5, 0.5, 0]]}}, "values": {"formation_energy_eV_per_atom": -0.05, "energy_above_hull_meV_per_atom": 56, "cohesive_energy_eV_per_atom": 4.38, "band_gap_eV": 0.0, "states_at_fermi_level_per_eV_per_atom": 0.28, "unenhanced_sommerfeld_coefficient_mJ_per_K2_per_mol_of_atoms": 0.66, "density_g_per_cm3": 12.62, "volume_Å3_per_atom": 14.29, "magnetic_order": "none", "formation_energy_with_spin_orbit_eV_per_atom": -0.044, "band_gap_with_spin_orbit_eV": 0.0, "states_at_fermi_level_with_spin_orbit_per_eV_per_atom": 0.29, "dimensions_of_bonding": 3, "is_polar": false, "nearest_neighbours_Å": {"Cu–Cu": 2.72, "Ir–In": 2.72}, "neighbours": {"Cu": "4 Cu at 2.72 Å, 4 Ir at 2.73 Å and 4 In at 2.73 Å [cuboctahedron]", "Ir": "4 In at 2.72 Å and 8 Cu at 2.73 Å [cuboctahedron]", "In": "4 Ir at 2.72 Å and 8 Cu at 2.73 Å [cuboctahedron]"}, "shortest_distances_of_other_pairs_Å": {"Ir–Ir": 3.85, "In–In": 3.85}, "lowest_mixture_of_other_formulas": [{"formula": "Cu", "share_of_atoms": 0.5}, {"formula": "IrIn2", "space_group": "Fm-3m", "share_of_atoms": 0.375, "formation_energy_eV_per_atom": -0.282, "structure_is_from": "Alexandria"}, {"formula": "Ir", "share_of_atoms": 0.125}], "energy_above_that_mixture_meV_per_atom": 56}, "notes_on_the_results": {"notes": ["No lower state came from starting with parallel spins.", "Its electrons could fill whole bands, but these overlap the next by at least 1.43 eV."]}, "run_times": {"relaxation_and_ground_state": ["The learned potential PET-MAD, first guess at the structure, which DFT may not use (4 atoms): 11 s on 4 vCPUs (AMD EPYC).", "r²SCAN single point, 4 runs (4 atoms): from 5 s (588 k-points, light settings) to 7 s (588 k-points, spin-polarised, light settings) on 4 vCPUs (AMD EPYC), summing to 25 s.", "r²SCAN relaxation (4 atoms, 640 k-points, 5 steps): 10 s on 4 vCPUs (AMD EPYC).", "r²SCAN relaxation (4 atoms, 3,456 k-points, 5 steps): 12 s on 16 vCPUs (AMD EPYC).", "r²SCAN single point with band energies (4 atoms, 686 k-points, bands at 333 k-points): 11 s on 4 vCPUs (AMD EPYC).", "r²SCAN single point with density of states (4 atoms, 2,662 k-points): 16 s on 4 vCPUs (AMD EPYC).", "r²SCAN+SOC single point with density of states (4 atoms, 2,662 k-points): 20 s on 16 vCPUs (AMD EPYC).", "Together these used 13 vCPU-minutes."]}}